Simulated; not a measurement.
{"formula": "K2ZnSn2Se6", "space_group": "P4/ncc", "property": "relaxed structure and ground state", "method": {"name": "optB88-vdW", "program": "VASP 6.6.1", "in_general": "The crystal is relaxed with density functional theory in VASP, a plane-wave PAW code, using optB88-vdW, a nonlocal van der Waals functional, with spin. DFT starts from a learned potential's guess (PET-MAD or PET-OMat) where that lies near the starting structure, and from the starting structure too where the guess goes far. A few collinear magnetic orders are tried wherever a moment survives, and the relaxation keeps the starting symmetry unless such an order lowers it. All this is at 0 K, for perfectly ordered crystals, without zero-point energy, spin–orbit coupling or a Hubbard U. VASP gives the energies, forces and stresses, and our own optimiser moves the atoms and the cell, with the stress corrected for the finite cutoff."}, "values": {"volume_Å3_per_atom": 30.22, "density_g_per_cm3": 4.27, "formation_energy_eV_per_atom": -0.749, "band_gap_eV": 1.33, "least_direct_gap_eV": 1.39, "magnetic_order": "none"}, "structure": {"origin_choice": 2, "cell": {"a": 8.194, "c": 19.803}, "sites": [["K", "4c", 0.25, 0.25, 0.0252], ["K", "4c", 0.25, 0.25, 0.3237], ["Zn", "4b", 0.75, 0.25, 0], ["Sn", "8e", 0.75, 0.25, 0.1612], ["Se", "8f", 0.0819, 0.9181, 0.25], ["Se", "16g", 0.0675, 0.5913, 0.0805]], "relaxed_in": "optB88-vdW", "starting_structure": "a measured one from the Crystallography Open Database", "before_relaxation": {"space_group": "P4/ncc", "origin_choice": 2, "cell": {"a": 8.151, "c": 19.57}, "sites": [["K", "4c", 0.25, 0.25, 0.0252], ["K", "4c", 0.25, 0.25, 0.3234], ["Zn", "4b", 0.75, 0.25, 0], ["Sn", "8e", 0.75, 0.25, 0.1617], ["Se", "8f", 0.0853, 0.9147, 0.25], ["Se", "16g", 0.0711, 0.5924, 0.0815]]}}, "measured": ["Measured at an unlisted temperature: a = 8.151 Å and c = 19.570 Å (Zhou et al., Dalton Transactions, 2016; COD 7038846). The relaxed volume is 2.3% larger. In the measured cell, the relaxed fractional coordinates put every atom within 0.04 Å of its measured place."], "notes_on_the_results": {"notes": ["Relaxed K₂ZnSn₂Se₆: space group P4/ncc, 44 atoms in the primitive cell, 30.22 Å³ per atom, 4.27 g/cm³", "Neighbours: K1 has 8 Se (4 at 3.35 and 4 at 3.58 Å). K2 has 8 Se (4 at 3.38 and 4 at 3.47 Å). Zn has 4 Se at 2.54 Å [ZnSe₄ tetrahedron, angles 102 to 113°]. Sn has 4 Se (2 at 2.55 and 2 at 2.62 Å) [SnSe₄ tetrahedron, angles 96 to 117°]. Se1 has 2 Sn at 2.62 Å (84° apart) and 2 K at 3.38 Å. Se2 has 1 Zn at 2.54 Å, 1 Sn at 2.55 Å (Zn–Se–Sn 78°) and 3 K (1 at 3.35, 1 at 3.47 and 1 at 3.58 Å). The shortest Zn–Sn distance is 3.19 Å, Sn–Sn 3.52 Å and K–K 3.99 Å.", "Formation energy: −0.749 eV per atom, from bcc K (space group Im-3m), hcp Zn (space group P6_3/mmc), grey Sn (space group Fd-3m) and trigonal Se (space group P3_121).", "Magnetism: no moments survive from a start with parallel spins.", "Band gap (optB88-vdW): 1.33 eV, indirect, from a point near k = (0.23, 0.23, 0) to Γ. At their nearest, the two edges' k-points lie 0.25 Å⁻¹ apart. The least direct gap is 1.39 eV, at Γ. Here k is in the reciprocal axes of the conventional cell."]}, "run_times": {"this_calculation": ["The learned potential PET-MAD, first guess at the structure, which DFT may not use (44 atoms): 12 s on 4 vCPUs (Intel Xeon).", "VASP, optB88-vdW single point, 2 runs (44 atoms): 6.2 min (9 k-points, spin-polarised, light settings) and 7.9 min (16 k-points) on 32 vCPUs.", "The learned potential PET-OMat, finite-difference Hessian to precondition DFT's relaxation (44 atoms): 7 s on 4 vCPUs (AMD EPYC).", "VASP, optB88-vdW relaxation (44 atoms, 9 k-points, 4 steps): 15 min on 32 vCPUs (Intel Xeon).", "VASP, optB88-vdW single point with band energies (44 atoms, 8 k-points, bands at 81 k-points): 73 min on 32 vCPUs (AMD EPYC).", "Together these used 54 vCPU-hours."]}}